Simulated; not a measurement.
{"formula": "Cu2O(SO4)", "space_group": "C2/m", "property": "magnetic ordering temperature, exchange couplings and magnons", "method": {"name": "r²SCAN fit to collinear orders' energies, with a classical Monte Carlo", "program": "The DFT code and UppASD 6.0.2", "known_error": "On insulators in our tests, it came within a quarter of the measured ordering temperature for 8 of 17, and was mostly too high."}, "notes": ["The couplings are from the energies of collinear orders, with the relaxed crystal held. 24 runs were made, in cells of up to 32 atoms. The k-meshes have 24 to 48 points.", "The Curie–Weiss temperature is much rougher than an ordering temperature, and can have the wrong sign where couplings compete.", "With the same couplings, quantum spins S would have mean-field and Curie–Weiss temperatures (S + 1)/S times as large as these classical ones.", "An element's sites are numbered as they come in the structure.", "The remaining notes are on the crystal's structure and ground state.", "r²SCAN can choose the wrong magnetic order, or give one to a crystal that really has none."], "caution": "Some of these results are doubtful; see the notes after them.", "structure": {"cell": {"a": 9.352, "b": 6.304, "c": 7.67, "beta": 122.57}, "sites": [["Cu", "4e", 0.25, 0.25, 0], ["Cu", "4i", 0.0723, 0, 0.2183], ["S", "4i", 0.4013, 0, 0.6842], ["O", "4i", 0.1505, 0, 0.0214], ["O", "4i", 0.2976, 0, 0.457], ["O", "4i", 0.3009, 0, 0.7778], ["O", "8j", 0.0137, 0.3076, 0.7495]], "relaxed_in": "r²SCAN", "starting_structure": "a measured one from the Crystallography Open Database"}, "values": {"neel_temperature_K": null}, "measured": ["The measured magnetic order is ferrimagnetic, in a non-collinear pattern of about 120°, at 1.5 K, by neutron diffraction, on a powder (Favre et al., arXiv:2010.03838, 2020).", "The measured Curie temperature is 20 K, by heat capacity (Favre et al., arXiv:2010.03838, 2020).", "The measured Weiss temperature is −71 K, along a, from the magnetic susceptibility, on a single crystal (Favre et al., arXiv:2010.03838, 2020). In this crystal's measurements the axes have been renamed where needed, so that a, b and c should be those of about 9.37, 6.32 and 7.64 Å. The papers and the calculated cell may name them otherwise.", "The measured Weiss temperature is −75 K, along b, from the magnetic susceptibility, on a single crystal (Favre et al., arXiv:2010.03838, 2020). In this crystal's measurements the axes have been renamed where needed, so that a, b and c should be those of about 9.37, 6.32 and 7.64 Å. The papers and the calculated cell may name them otherwise.", "A real order can be non-collinear, or repeat over a longer distance than any of the few arrangements that are calculated.", "A measured Weiss temperature is the intercept of a fit, and depends on the range that is fitted and on the crystal field as well as on the exchange."], "ground_state": {"method": "r²SCAN", "program": "dft", "energy_above_hull_meV_per_atom": 17, "magnetic_order": "antiferromagnetic"}, "notes_on_the_results": {"notes": ["This fit gave KCuF₃ five times its measured temperature, so with spins on Cu none of the figures below is given as a value.", "They are fitted to E = −Σ J e·e over pairs of unit vectors, so a positive J favours parallel spins. There are 16 couplings, out to 6.3 Å, which take in those of longer bonds. Of the couplings, 6 are too small to tell from none, and taken as none. The fit misses the energies by 0.22 meV per spin, where those energies span 13 meV per spin. So large a misfit could hide weak couplings that matter, so the results are rough. The spins are Cu1 1.0 and Cu2 1.0 μB, by the orders' net moments.", "The chief couplings in meV, each with the first atom's number of such neighbours and how their spins lie: Cu2–Cu2 +9.8 (1 at 2.86 Å, parallel), −0.44 (4 at 5.64 Å, opposed), −2.2 (2 at 5.98 Å, opposed); Cu1–Cu2 −1.6 (2 at 2.99 Å, half opposed), −1.6 (2 at 3.32 Å, half opposed), −0.28 (2 at 5.56 Å, half opposed), −1.8 (2 at 6.14 Å, half opposed); Cu1–Cu1 −4.1 (2 at 3.15 Å, opposed), −0.34 (2 at 5.64 Å, opposed), −0.9 (2 at 6.30 Å, parallel).", "All of one atom's couplings add up to: Cu1 +6.95, Cu2 +15.9 meV. In such a sum each counts as positive where it favours this order. In the model, parallel spins lie 13 meV per spin above this order, with the structure held.", "Cooled in UppASD, the model ends in a spiral or canted state, 1.00 meV per spin below this order. That gain is 14.9% of the cooled state's energy. In that state the Cu1–Cu2 pairs at 2.99 Å that are parallel in this order have a mean cosine of −0.43, and the Cu1–Cu2 pairs at 6.14 Å that are parallel in this order have a mean cosine of −0.43.", "In a classical Monte Carlo (UppASD) the cooled state orders at 18 K, against 64 K in mean field. That state isn't the collinear order that was calculated. The Curie–Weiss temperature is −54 K.", "The remaining notes are on the crystal's structure and ground state.", "In its magnetic order, a distortion shifts atoms by up to 0.02 Å, which is averaged out in the structure that is given.", "Without a U, the gap in r²SCAN of a compound with moments on an open d shell can be several times too narrow."]}, "run_times": {"this_property": ["r²SCAN single point, 21 runs (32 atoms, spin-polarised): from 18 s (30 k-points) to 79 s (24 k-points) on 16 vCPUs, summing to 16 min.", "r²SCAN single point, 3 runs (16 atoms, 48 k-points, spin-polarised): 18 to 35 s each on 4 vCPUs (AMD EPYC), summing to 75 s.", "UppASD, classical Heisenberg Monte Carlo temperature scan with the model's ground state (8 spins and 58 couplings per cell, supercells of some thousands of spins): 43 s on 16 vCPUs (AMD EPYC).", "Together these used 4.6 vCPU-hours."]}}